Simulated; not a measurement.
{"formula": "SrCu3Ag2", "space_group": "P6/mmm", "property": "Bader charges", "method": {"name": "r²SCAN, with Bader's analysis of the density", "program": "our DFT code", "known_error": "In our tests on over 100 crystals, our DFT code's and VASP's mean charges of an element differed by 0.01 e in the median, and by about 0.3 e at most, in perchlorates, where our DFT code's match a calculation with all the electrons."}, "notes": ["A Bader charge is not an oxidation state: in a salt it's usually smaller, and in an alloy it also counts how the atoms share the space.", "Our own script averages the atoms' charges, and gives any maximum of the density on a bond between two like atoms of a non-metal or metalloid to those atoms.", "Electrons between the atoms, as in an electride, count as an atom's unless the density has a maximum there."], "values": {"mean_charges_e": {"Sr": 1.39, "Cu": -0.18, "Ag": -0.43}, "mean_basin_volumes_Å3": {"Sr": 18.4, "Cu": 16.9, "Ag": 19.7}}, "structure": {"cell": {"a": 5.408, "c": 4.277}, "sites": [["Sr", "1a", 0, 0, 0], ["Cu", "3g", 0.5, 0, 0.5], ["Ag", "2c", "1/3", "2/3", 0]], "relaxed_in": "r²SCAN", "starting_structure": "a calculated one from the Open Quantum Materials Database"}, "ground_state": {"method": "r²SCAN", "program": "our DFT code", "energy_above_hull_meV_per_atom": 101, "magnetic_order": "none"}, "run_times": {"this_property": ["Our DFT code, r²SCAN single point with Bader charges (6 atoms, 972 k-points): 13 s on 4 vCPUs (AMD EPYC)."]}}